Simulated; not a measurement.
{"formula": "MgNb4S8", "space_group": "P6_3/mmc", "property": "relaxed structure and formation energy", "method": {"name": "r²SCAN", "program": "dft", "known_error": "On compounds other than oxides and halides in our tests, it missed measured formation enthalpies by 0.06 eV per atom and volumes by 1.6% on average. Its competing phases and elements may have used any of our builds. Put on one zero, their energies agreed within 0.13 meV per atom in nine of ten, but about one magnetic run in fifty ended in another state."}, "notes": ["A learned potential took the relaxation's first steps, and DFT finished it. No distortion of lower symmetry was looked for, except any that an order of spins or orbitals brings, so the crystal may be unstable against one.", "The hull is built from a list of measured and predicted phases of these elements, in the same method. Most of those were relaxed by a learned potential and then loosely by DFT, which in a few left the potential's cell as it was.", "In our tests the cohesive energies of 22 transition metals missed by 0.4 eV per atom on average, and a compound carries its elements' errors in proportion.", "The states at the Fermi level are averaged over about 0.1 eV.", "A label such as Nb1 counts that element's sites, in the structure's order.", "The formation energy is relative to hcp Mg, bcc Nb and orthorhombic S₈.", "Our list of phases has no other structure of this formula, so none was compared."], "caution": "Some of these results are doubtful; see the notes after them.", "values": {"formation_energy_eV_per_atom": -1.376, "energy_above_hull_meV_per_atom": 0, "cohesive_energy_eV_per_atom": 5.31, "band_gap_eV": 0.0, "states_at_fermi_level_per_eV_per_atom": 0.35, "unenhanced_sommerfeld_coefficient_mJ_per_K2_per_mol_of_atoms": 0.82, "density_g_per_cm3": 4.31, "volume_Å3_per_atom": 19.34, "magnetic_order": "ferromagnetic", "kind_of_order_is_decided_in_this_method": false, "net_moment_μB_per_formula_unit": 0.06, "dimensions_of_bonding": 3, "is_polar": false, "nearest_neighbours_Å": {"Nb–S": 2.45, "Mg–S": 2.57}, "neighbours": {"Mg": "6 S at 2.57 Å [MgS₆ octahedron, angles 82 to 98°]", "Nb1": "6 S at 2.49 Å, 2 Mg at 3.21 Å and 6 Nb at 3.36 Å [NbS₆ trigonal prism]", "Nb2": "6 S (2 at 2.45 and 4 at 2.51 Å) and 6 Nb (2 at 3.23, 2 at 3.36 and 2 at 3.49 Å) [NbS₆ trigonal prism]", "S1": "3 Nb at 2.45 Å", "S2": "3 Nb (1 at 2.49 and 2 at 2.51 Å) and 1 Mg at 2.57 Å"}, "lowest_mixture_of_other_formulas": [{"formula": "MgNb3S6", "space_group": "P6_322", "share_of_atoms": 0.769, "formation_energy_eV_per_atom": -1.421, "structure_is_by_analogy": true}, {"formula": "NbS2", "space_group": "R3m", "share_of_atoms": 0.231, "formation_energy_eV_per_atom": -1.213, "structure_is_from": "the Materials Project"}], "energy_above_that_mixture_meV_per_atom": -3}, "structure": {"cell": {"a": 6.719, "c": 12.858}, "sites": [["Mg", "2a", 0, 0, 0], ["Nb", "2b", 0, 0, 0.25], ["Nb", "6h", 0.4935, 0.987, 0.25], ["S", "4f", "1/3", "2/3", 0.1265], ["S", "12k", 0.1679, 0.3358, 0.6297]], "relaxed_in": "r²SCAN", "before_relaxation": {"source": "a guess, made by putting other elements into another crystal's structure, and relaxing or resizing it with learned potentials", "space_group": "P6_3/mmc", "cell": {"a": 6.72, "c": 12.904}, "sites": [["Mg", "2a", 0, 0, 0], ["Nb", "2b", 0, 0, 0.25], ["Nb", "6h", 0.4939, 0.9878, 0.25], ["S", "4f", "1/3", "2/3", 0.1271], ["S", "12k", 0.1675, 0.335, 0.6302]]}}, "notes_on_the_results": {"notes": ["Through its 6 S, Mg shares faces with 2 Nb, and corners with 12 Nb. Through its 6 S, Nb1 shares faces with 2 Mg, and edges with 6 Nb. Through its 6 S, Nb2 shares edges with 6 Nb, and corners with 4 Mg.", "The relaxed crystal is itself among the listed phases, one built by analogy with a form of MnNb₄S₈.", "The magnetic order is undecided, since the lowest states are too close to rank with confidence. DFT often gives a metal weak moments that the real one lacks, so this one's may not be real."]}, "run_times": {"relaxation_and_ground_state": ["The learned potential PET-MAD, first guess at the structure, which DFT may not use (26 atoms): 11 s on 4 vCPUs (Intel Xeon).", "r²SCAN single point, 2 runs (26 atoms): 10 s (81 k-points, light settings) and 21 s (32 k-points, spin-polarised) on 4 vCPUs (AMD EPYC).", "r²SCAN single point, 13 runs: from 9 s (26 atoms, 81 k-points, spin-polarised, light settings) to 26 s (26 atoms, 256 k-points, spin-polarised) on 16 vCPUs (AMD EPYC), summing to 3.4 min.", "r²SCAN relaxation, 2 runs (26 atoms, 108 k-points): 10 s (4 steps) and 30 s (spin-polarised, 5 steps) on 16 vCPUs (AMD EPYC).", "r²SCAN single point with band energies (26 atoms, 256 k-points, bands at 60 k-points, spin-polarised): 46 s on 16 vCPUs (AMD EPYC).", "Together these used 81 vCPU-minutes."]}}